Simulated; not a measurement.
{"formula": "Cs4CeSm3S8", "space_group": "R-3m", "property": "refractive index and optical absorption", "method": {"name": "r²SCAN+rVV10 by independent particles, moved to HSE06's gap, without excitons, local fields, phonons or spin–orbit coupling", "program": "our DFT code", "known_error": "We have no test on magnets or with 4f electrons held in the core, and in our tests on 54 other crystals with direct gaps over 1.2 eV, it missed the refractive index measured below the gap by 3% on average."}, "notes": ["Spin–orbit coupling, which is left out, splits a partly filled f shell, and may change the gap and this spectrum markedly.", "The onsets share the error of HSE06's gap. We have no test on such magnets, and in our tests on 44 magnetic insulators of 3d metals HSE06 missed the measured gap by 0.7 eV on average.", "The remaining notes are on the crystal's structure and ground state.", "Sm is calculated as trivalent, with its 4f electrons held in the core, so their moment and levels are left out. Its PAW file is pslibrary's, regenerated with an added f projector that was set by agreement with VASP.", "r²SCAN leaves the 4f electron of trivalent Ce at the Fermi level, which can make an insulator a metal. A partly filled 4f shell has several states in r²SCAN, and a calculation can end in one that is up to 0.1 eV per atom above the lowest. Sm's empty 4f level may really lie below the conduction band, and narrow the gap.", "Beside the open 4f shell of trivalent Ce, Eu or Yb, the gap in r²SCAN+rVV10 usually opens at the 4f levels, and was 4 to 8 times too narrow in our tests on five oxides.", "r²SCAN+rVV10 can choose the wrong magnetic order, or give one to a crystal that really has none."], "caution": "Some of these results are doubtful; see the notes after them.", "structure": {"cell": {"a": 8.349, "c": 24.109}, "sites": [["Cs", "3a", 0, 0, 0], ["Cs", "9e", 0.5, 0, 0], ["Ce", "3b", 0, 0, 0.5], ["Sm", "9d", 0.5, 0, 0.5], ["S", "6c", 0, 0, 0.2287], ["S", "18h", 0.1645, 0.8355, 0.1044]], "relaxed_in": "r²SCAN+rVV10", "starting_structure": "a calculated one from the Alexandria database"}, "values": {"refractive_index_at_long_wavelengths": 2.02, "electronic_permittivity": 4.08, "refractive_index_at_589_nm": 2.07, "refractive_index_at_589_nm_by_polarisation": {"across c": 2.1, "along c": 2.03}, "birefringence_at_long_wavelengths": 0.059, "birefringence_at_589_nm": 0.068, "abbe_number": null, "onset_of_direct_absorption_at_1_per_μm_eV": 4.98, "onset_above_band_gap_eV": 2.28, "onset_of_direct_absorption_at_10_per_μm_eV": 5.16, "direct_absorption_at_589_nm_per_μm": 0, "efficiency_of_an_ideal_solar_cell_0.5_μm_thick_by_direct_absorption_percent": 3.0}, "ground_state": {"method": "r²SCAN+rVV10", "program": "our DFT code", "energy_above_hull_meV_per_atom": 4, "magnetic_order_without_the_4f_moments_of_Sm": "ferromagnetic", "kind_of_order_is_decided_in_this_method": false}, "notes_on_the_results": {"notes": ["Every transition is moved up by 2.18 eV, which makes the least direct gap 2.70 eV, as in HSE06. That is also its band gap. The calculated cell is nearly 4 copies of a smaller one, whose bands it folds together, so the least direct gap here may be an indirect gap of that smaller cell.", "The transition across r²SCAN+rVV10's least direct gap, at Γ in this cell's folded zone, is weak: its Kane energy 2|p|²/m is 0.03 eV, as a mean over polarisations (0.03 across c and 0.01 along c). That is summed over the 3 transitions within about 0.03 eV of the lowest. The first transition at that point whose mean Kane energy is 1 eV or more lies 2.30 eV higher.", "Direct absorption that is under 1 per μm, but can still matter in a thick piece, begins at the least direct gap of 2.70 eV.", "The polarisations' onsets lie close together: their spread, from where one reaches 1 per μm to where all do, is 0.02 eV.", "Up to 10 eV, the mean ε₂, smoothed by 0.1 eV, has peaks of 5.0 at 6.1 eV and 8.7 at 9.2 eV.", "The mean index rises by 0.0427 from 656 to 486 nm, for an Abbe number of 25.2, which doesn't count, since the crystal absorbs at or near those wavelengths.", "Sunlight (AM1.5G) offers 4.0 mA/cm² above the band gap of 2.70 eV, of which a film 500 nm thick on a mirror, with no reflection at its front, absorbs 1.4. With only the radiative loss of a perfect absorber with that gap, a film's efficiency would be 3.0%. That is as uncertain as the absorption near the edge.", "The shift exceeds the gap that it corrects, so the strength of the absorption near the edge is uncertain. Where that absorption is strong, the index is uncertain too, even at long wavelengths. In a magnet one shift for all transitions is crude, and those within an ion's own shell, which colour many such crystals, are missing. The 4f electrons of Sm are held in the core, so every transition from or to them is missing, and the real crystal can absorb light below these onsets. r²SCAN+rVV10 misplaces the f levels of Ce, so the transitions from or to them are unreliable.", "The remaining notes are on the crystal's structure and ground state.", "The magnetic order is undecided, since the lowest states are too close to rank with confidence."]}, "run_times": {"this_property": ["Our DFT code, HSE06 single point with band energies (16 atoms, 16 k-points, bands at 3 k-points, spin-polarised): 4.8 min on 16 vCPUs (Intel Xeon).", "Our DFT code, r²SCAN+rVV10 single point with independent-particle optics, 2 runs (16 atoms, 108 k-points, spin-polarised): 67 s (1 k-point for the optics, 53 empty bands) and 13 min (112 empty bands, k·p interpolation between the k-points) on 16 vCPUs (Intel Xeon).", "Together these used 5.0 vCPU-hours."]}}